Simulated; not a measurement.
{"material": "amorphous La₅₁Hf₃₉Zr₁₀ oxynitride with 10% N", "family": "amorphous high-κ oxides", "design": {"base": "La", "second": "Hf", "second_percent": 39, "third": "Zr", "third_percent": 10, "fourth": null, "fourth_percent": 0, "nitrogen": 10}, "nominal_atomic_percent": {"Hf": 14.65, "La": 19.16, "N": 6.24, "O": 56.19, "Zr": 3.76}, "method": "One cell of this glass, which learned potentials quenched from the melt and DFT then relaxed. One cell's values scatter about the glass's. Springs kept the hot anions from pairing. So fast a quench leaves more disorder than a real glass has, and the composition may really crystallise or unmix. VASP then calculated the cells in r²SCAN+rVV10 at one k-point, without spin. A cell counts as relaxed if no force is over 0.15 eV/Å. A learned potential proposes how the ions follow a strain or a field, and directions in which it slides are pinned. That can leave one cell's modulus a fifth too high. The moduli are Voigt's averages, an upper bound. Neighbours are counted within 1.32 times the cation's usual distance to its three nearest anions, and their means are over the cations. The mean bond length averages each kind of bond's median. The formation energy is from the elements' crystals and molecules, whose runs had their own cutoff and k-meshes, with no correction. The electrons' responses are plain r²SCAN's. The spectrum is of independent electrons on a finer mesh, with the empty bands raised by HSE06's shift. Tauc's line is fitted where α is 30,000 to 200,000 per cm, and no gap is given where it ends well below the cells' lowest transitions. The index is at 633 nm, from ε∞ in a finite field, with that spectrum's dispersion.", "check_against_measurements": {"summary": "Against measurements on dense films and bulk glasses of oxides and oxynitrides, this method's mean error, and its root-mean-square error in a change, were: density 1% low and 5% (45 cases); Young's modulus 18% low and 21% (29 cases); index 1% high and 3% (34 cases); dielectric constant κ 3% low and 37% (76 cases); Tauc gap 13% low and 23% (31 cases, and 1 with no value). Over amorphous materials of all sorts, they were 1% high and 2% for 50 bond lengths, and 1% high and 13% for 53 coordination numbers. No formation energy or thermal conductivity was compared.", "properties": {"density": {"bar": "met", "least_change_taken_as_resolved": "12%"}, "Young's modulus": {"bar": "missed, with an error in a change of 21% (23% among films), against a bar of 11% and 64% for predicting no change", "least_change_taken_as_resolved": "26%"}, "refractive index": {"bar": "missed, with an error in a change of 4.1% among films, against a bar of 3.5% and 19% for predicting no change", "least_change_taken_as_resolved": "7%"}, "dielectric constant κ": {"bar": "missed, with an error in a change of 37% (45% among films), against a bar of 15% and 90% for predicting no change", "least_change_taken_as_resolved": "57%"}, "Tauc gap": {"bar": "missed, with an error in a change of 23%, against a bar of 9% and 39% for predicting no change", "least_change_taken_as_resolved": "26%"}, "mean bond length": {"bar": "missed, with an error in a change of 2.7% among films, against a bar of 2% and 22% for predicting no change", "least_change_taken_as_resolved": "4%"}, "mean coordination number": {"bar": "missed, with an error in a change of 13% (15% among films), against a bar of 10% and 69% for predicting no change", "least_change_taken_as_resolved": "17%"}}}, "known_limit": "In the comparison with measurements, five of nine films with much La or Zr had a calculated κ of 1.6 to 1.8 times the measured one, though two of LaLuO₃ had a third too little. So a rise in κ that comes from adding either may not be real.", "atoms_in_the_cell": {"Hf": 15, "La": 20, "N": 6, "O": 57, "Zr": 3}, "density_g_per_cm3": 7.613, "youngs_modulus_gpa": 108.804, "mean_coordination": 6.684, "mean_bond_length_angstrom": 2.341, "formation_energy_ev_per_atom": -3.525, "bulk_modulus_gpa": 98.078, "shear_modulus_gpa": 41.367, "failures": [], "structure_from_the_learned_potential": {"cubic_cell_side_angstrom": 11.384, "positions_angstrom": {"Hf": [[0.776, 4.499, 1.453], [8.898, 4.433, 0.574], [8.791, 7.742, 1.949], [4.356, 1.028, 3.78], [7.303, 2.135, 2.179], [10.904, 4.229, 9.672], [4.781, 6.242, 6.763], [2.299, 4.66, 8.069], [0.915, 10.289, 4.819], [8.498, 2.017, 8.469], [6.75, 10.257, 2.631], [4.365, 3.007, 1.341], [11.36, 10.533, 8.205], [3.049, 6.735, 0.978], [10.937, 3.333, 6.052]], "La": [[2.084, 1.602, 10.468], [3.319, 9.625, 8.623], [5.168, 2.347, 8.09], [6.759, 3.307, 5.433], [3.674, 8.603, 4.625], [10.048, 10.727, 1.051], [0.2, 7.637, 10.378], [2.429, 1.392, 6.426], [0.931, 1.591, 2.934], [5.754, 4.861, 10.325], [5.978, 5.803, 2.665], [9.233, 0.317, 5.262], [2.826, 4.622, 4.474], [2.945, 10.166, 1.292], [8.312, 9.705, 8.68], [7.998, 7.671, 5.299], [5.843, 10.767, 6.306], [8.477, 5.715, 8.258], [0.235, 7.286, 6.589], [5.695, 0.232, 10.867]], "N": [[5.215, 10.378, 4.018], [9.774, 7.1, 3.775], [6.445, 3.548, 0.838], [2.836, 2.332, 4.069], [1.152, 8.349, 4.474], [8.941, 3.268, 2.265]], "O": [[3.919, 4.925, 1.88], [1.386, 3.671, 9.661], [8.296, 8.773, 0.172], [4.693, 8.36, 6.863], [7.943, 9.846, 6.286], [7.005, 6.701, 9.723], [6.811, 6.245, 6.736], [10.943, 9.943, 6.3], [9.353, 7.7, 7.506], [6.109, 9.435, 9.643], [4.124, 5.425, 8.659], [4.702, 4.205, 6.256], [7.485, 1.433, 6.774], [7.338, 0.745, 3.778], [10.238, 3.259, 7.94], [2.453, 11.073, 3.557], [5.564, 2.808, 3.255], [4.908, 1.428, 5.727], [3.443, 10.977, 10.604], [10.897, 3.521, 0.217], [10.377, 5.249, 5.73], [10.332, 5.595, 1.781], [4.363, 2.606, 10.703], [3.418, 8.086, 2.336], [7.51, 0.367, 1.181], [0.884, 0.197, 0.846], [7.468, 0.692, 9.471], [1.666, 6.038, 2.617], [4.675, 6.408, 4.672], [9.231, 2.936, 5.051], [2.152, 2.984, 1.213], [4.984, 6.727, 0.254], [9.734, 0.403, 7.942], [2.591, 6.204, 6.582], [5.628, 9.701, 0.987], [0.473, 5.73, 8.478], [6.946, 7.998, 2.925], [7.13, 3.657, 8.116], [2.469, 10.352, 6.214], [3.035, 2.728, 8.18], [0.194, 1.386, 5.544], [9.912, 5.844, 10.387], [4.622, 0.126, 8.177], [10.936, 11.067, 3.485], [1.505, 3.776, 6.373], [8.713, 9.718, 2.747], [2.395, 8.27, 11.174], [10.824, 8.441, 1.377], [7.654, 5.204, 4.206], [7.786, 6.148, 1.088], [1.027, 8.742, 8.41], [1.423, 5.795, 0.066], [10.4, 9.881, 9.887], [4.455, 0.964, 1.681], [1.475, 0.296, 8.554], [0.257, 3.901, 3.52], [8.831, 3.464, 10.103]], "Zr": [[0.218, 7.429, 2.962], [9.602, 4.77, 3.703], [6.433, 8.156, 11.107]]}}, "structure_relaxed_by_dft": {"cubic_cell_side_angstrom": 11.362, "positions_angstrom": {"Hf": [[0.761, 4.488, 1.455], [8.864, 4.422, 0.563], [8.782, 7.738, 1.932], [4.352, 1.006, 3.781], [7.291, 2.137, 2.18], [10.891, 4.21, 9.662], [4.784, 6.246, 6.76], [2.292, 4.672, 8.052], [0.908, 10.283, 4.8], [8.488, 2.011, 8.451], [6.729, 10.231, 2.627], [4.345, 2.997, 1.364], [11.336, 10.516, 8.177], [3.037, 6.72, 0.94], [10.924, 3.322, 6.02]], "La": [[2.089, 1.599, 10.456], [3.306, 9.581, 8.651], [5.162, 2.328, 8.106], [6.729, 3.333, 5.437], [3.646, 8.564, 4.621], [10.021, 10.725, 1.027], [0.177, 7.627, 10.331], [2.432, 1.393, 6.438], [0.925, 1.596, 2.929], [5.745, 4.834, 10.282], [5.968, 5.785, 2.633], [9.203, 0.313, 5.251], [2.827, 4.631, 4.468], [2.935, 10.135, 1.294], [8.299, 9.669, 8.674], [7.958, 7.662, 5.274], [5.829, 10.736, 6.32], [8.509, 5.68, 8.202], [0.23, 7.283, 6.555], [5.698, 0.209, 10.852]], "N": [[5.198, 10.32, 4.029], [9.761, 7.093, 3.77], [6.447, 3.553, 0.852], [2.855, 2.352, 4.031], [1.155, 8.341, 4.452], [8.938, 3.252, 2.26]], "O": [[3.908, 4.923, 1.851], [1.396, 3.673, 9.648], [8.297, 8.775, 0.162], [4.706, 8.344, 6.863], [7.934, 9.822, 6.262], [7.016, 6.677, 9.682], [6.81, 6.193, 6.703], [10.914, 9.93, 6.269], [9.351, 7.713, 7.552], [6.086, 9.396, 9.607], [4.108, 5.458, 8.647], [4.665, 4.199, 6.257], [7.447, 1.428, 6.772], [7.269, 0.746, 3.784], [10.216, 3.26, 7.914], [2.463, 11.07, 3.563], [5.552, 2.836, 3.259], [4.859, 1.404, 5.731], [3.436, 10.96, 10.596], [10.871, 3.492, 0.222], [10.323, 5.25, 5.757], [10.302, 5.573, 1.784], [4.373, 2.589, 10.704], [3.376, 8.058, 2.317], [7.511, 0.363, 1.186], [0.883, 0.214, 0.835], [7.477, 0.679, 9.463], [1.667, 6.014, 2.601], [4.695, 6.399, 4.668], [9.2, 2.923, 5.051], [2.149, 2.982, 1.208], [4.976, 6.709, 0.231], [9.723, 0.418, 7.91], [2.582, 6.215, 6.55], [5.618, 9.654, 0.987], [0.464, 5.729, 8.47], [6.955, 7.979, 2.932], [7.112, 3.653, 8.114], [2.454, 10.335, 6.211], [3.039, 2.752, 8.178], [0.205, 1.378, 5.529], [9.891, 5.814, 10.39], [4.606, 0.121, 8.183], [10.914, 11.052, 3.467], [1.5, 3.775, 6.372], [8.698, 9.706, 2.748], [2.396, 8.254, 11.102], [10.815, 8.428, 1.352], [7.631, 5.183, 4.176], [7.765, 6.164, 1.056], [1.019, 8.728, 8.378], [1.399, 5.781, 0.064], [10.381, 9.884, 9.869], [4.49, 0.946, 1.693], [1.468, 0.307, 8.548], [0.254, 3.9, 3.551], [8.808, 3.433, 10.082]], "Zr": [[0.229, 7.416, 2.942], [9.579, 4.758, 3.706], [6.435, 8.108, 11.066]]}}, "run_times": ["melt and quench on the learned potential PET-MAD-S 1.6 (with VASP's single points, to correct its pressure), 6 runs (96 to 101 atoms): 9,125 to 10,720 s each on 4 vCPUs (AMD EPYC).", "r²SCAN+rVV10 relaxation in VASP, 6 runs (96 to 101 atoms): 772 to 1,621 s each on 16 vCPUs (AMD EPYC, Intel Xeon).", "r²SCAN response to a field in VASP, 4 runs (96 to 101 atoms): 2,018 to 4,050 s each on 16 vCPUs (AMD EPYC, Intel Xeon).", "r²SCAN+rVV10 force constants in VASP, 4 runs (96 to 101 atoms): 965 to 2,725 s each on 16 vCPUs (AMD EPYC).", "r²SCAN+rVV10 elastic constants in VASP, 6 runs (96 to 101 atoms): 1,467 to 7,851 s each on 16 vCPUs (AMD EPYC, Intel Xeon).", "HSE06 levels in VASP, 4 runs (96 to 101 atoms): 465 to 1,408 s each on 16 vCPUs (AMD EPYC, Intel Xeon).", "r²SCAN optical spectrum in VASP, 4 runs (96 to 101 atoms): 1,032 to 2,309 s each on 16 vCPUs (AMD EPYC, Intel Xeon)."]}